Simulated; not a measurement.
{"formula": "MgZrN2", "space_group": "R-3m", "property": "point defect", "of": {"defect": "interstitial H"}, "method": {"name": "r²SCAN supercell at one k-point, searched from several starting structures in PBEsol, corrected for its size, and set against HSE06's band edges", "program": "VASP 6.6.1, with our DFT code for the band edges and the permittivity, and pydefect 0.10.1 for the correction", "known_error": "Hydrogen's levels were 0.07 eV from measured ones on average in eight semiconductors; formation energies were 0.5 eV off for Schottky and Frenkel pairs, nearly all in halides, and a like calculation of neutral oxygen vacancies was 0.8 eV off."}, "notes": ["Charges from +1 to −1 were calculated, in a supercell of 60 atoms whose images lie 9.6 Å apart. There, at one mean-value k-point, away from Γ, VASP relaxed ten defect structures with PBEsol, and then, with r²SCAN, the best at each charge that the defect held. A relaxation stops, often at its first step in the second functional, once it is predicted to gain under 4 meV more in the first or 8 meV in the second, and that gain is counted. One that runs out of steps may have up to 50 meV left. The size correction (after Kumagai and Oba) uses a static permittivity of 24 to 62 by axis.", "Only its likeliest places were calculated, so a lower one may have been missed. Only the nearest neighbours are listed, so longer bonds may be left out.", "The remaining notes are on the crystal's structure and ground state.", "The gap in r²SCAN is typically 20 to 30% too narrow, by our tests."], "caution": "Some of these results are doubtful; see the notes after them.", "values": {"host_band_gap_eV": 2.04, "stable_charges": [1, 0], "transition_levels": [{"charges": "+1/0", "above_valence_band_eV": 2.04, "below_conduction_band_eV": 0.0, "kind": "shallow donor"}], "formation_energy_with_fermi_level_at_valence_band_top_eV": {"+1": -0.41, "0": 1.63}, "formation_energy_with_fermi_level_in_mid_gap_eV": 0.61, "growth_for_these_energies": {"favours_the_defect": "most", "chemical_potentials_from_elements_at_0_K_eV": {"H": -0.71}, "in_equilibrium_with": ["H₂ gas at 1000 K and 1 bar"]}}, "structure": {"cell": {"a": 3.214, "c": 15.383}, "sites": [["Mg", "3a", 0, 0, 0], ["Zr", "3b", 0, 0, 0.5], ["N", "6c", 0, 0, 0.2461]], "relaxed_in": "r²SCAN", "starting_structure": "a calculated one from the Alexandria database"}, "ground_state": {"method": "r²SCAN", "program": "our DFT code", "energy_above_hull_meV_per_atom": 11, "magnetic_order": "none"}, "notes_on_the_results": {"notes": ["Aligned by the mean electrostatic potential, HSE06's valence-band top lies 0.51 eV below r²SCAN's, and its conduction-band bottom 0.08 eV above r²SCAN's, whose gap is 1.45 eV with the supercell's settings. Unless it is said below, a deep level stays put while those edges move, so its depth changes by that edge's shift.", "The level (+1/0) is shallow: no deeper state of its electron was found by a search that began in PBEsol, and a hydrogen-like model with a calculated band mass of 0.38 free-electron masses binds it by under 0.01 eV.", "At a charge of +1, it has 1 N at 1.03 Å.", "With the Fermi level at the valence-band top, the formation energy is 4.88 eV at a charge of −1. By these runs that charge is never stable, and in a larger cell the defect may not keep it.", "H₂ is taken as no richer than at 1000 K and 1 bar, and all else is at 0 K. With the Fermi level less than 0.41 eV above the valence-band top its energy is below zero, so it would form until it had pushed the Fermi level back.", "The remaining notes are on the crystal's structure and ground state.", "The crystal lies 11 meV per atom above another structure of this formula, one from the Materials Project in space group I4_1/amd."]}, "run_times": {"this_property": ["Our DFT code, r²SCAN single point (4 atoms, 196 k-points): 5 s on 4 vCPUs (AMD EPYC).", "Our DFT code, HSE06 single point with band energies (4 atoms, 432 k-points, bands at 2 k-points): 21 s on 16 vCPUs (AMD EPYC).", "Our DFT code, r²SCAN single point with band energies (4 atoms, 500 k-points, bands at 4 k-points): 5 s on 4 vCPUs (AMD EPYC).", "Our DFT code, r²SCAN DFPT Γ-point phonons, permittivity and Born charges with their ground state (4 atoms, 338 k-points, further k-points of its own for the field's response): 26 s on 4 vCPUs (AMD EPYC).", "pydefect, finite-size charge corrections, 11 runs: 2 s each on 4 vCPUs (Intel Xeon), summing to 22 s.", "Its runs, timed or not, include those on the perfect crystal, and any on an element, but not those behind its hull of competing phases."]}}